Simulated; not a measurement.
{"series": "A free film of a compound in the phase polar orthorhombic (Pca2₁) with (011) faces, 12 layers of cations thick, at its crystal's own lattice, with 1 × (F⁻ added on the polarisation's positive face and O replaced by F on its negative one) in the cell", "what_changes": "the compound", "about": "These values are gathered from the members' own records, and the series may have further members that aren't given here. A pair of members is compared in the methods that have both. The methods disagree on it if two put it in opposite orders, each by more than any stated margin, and it's otherwise too close to tell if one is within that margin. Signs are counted likewise. A percentage is null where the mean size is within the margin. Agreement between methods doesn't show that they're right.", "quantities": [{"quantity": "the mean surface energy of its two faces, against free HF and H2O at 0 K, in J/m²", "methods_and_checks": ["Single points, in VASP unless another code is named, on r²SCAN+rVV10 structures that the learned potential PET-MAD searched, at 0 K with static nuclei. One-shot HSE06 is HSE06's energy and levels on r²SCAN+rVV10's orbitals, without self-consistency. It hasn't been checked against measurements. A search with twice the effort, from another seed, found a lower form, by over 0.02 J/m², in 3 of 34 films with an ending or moved ions that keep their phase. The largest gain was 0.09 J/m², or 8% of their mean surface energy. The records give the forms so found, but a film with no such start may have missed as much."], "members": [{"member": "HfO2", "note": "The bare film that its change counts from is only metastable, 0.36 J/m² over one that has left the phase, in r²SCAN+rVV10.", "r²SCAN+rVV10": 1.269, "r²SCAN": 1.019, "PBEsol": 0.956, "LDA": 1.144, "one-shot HSE06": 0.915}, {"member": "ZrO2", "note": "The bare film that its change counts from is only metastable, 0.49 J/m² over one that has left the phase, in r²SCAN+rVV10.", "r²SCAN+rVV10": 1.125, "r²SCAN": 0.897, "PBEsol": 0.849, "LDA": 1.033, "one-shot HSE06": 0.823}, {"member": "Hf0.5Zr0.5O2", "note": "The bare film that its change counts from lies on another cut of the crystal, so that change includes rearranging the film from one cut to the other. The bare film that its change counts from is only metastable, 0.46 J/m² over one that has left the phase, in r²SCAN+rVV10.", "r²SCAN+rVV10": 1.187, "r²SCAN": 0.948, "PBEsol": 0.895, "LDA": 1.08, "one-shot HSE06": 0.861}], "agreement": {"margin": 0.02, "all methods": {"on_each_member's_sign": {"agree": 3, "disagree": 0}, "on_each_pair's_order": {"agree": 3, "disagree": 0}}, "r²SCAN against r²SCAN+rVV10": {"on_each_member's_sign": {"agree": 3, "disagree": 0}, "on_each_pair's_order": {"agree": 3, "disagree": 0}, "mean_difference": -0.239, "mean_absolute_difference_as_percent_of_the_mean_size": 20.0, "mean_absolute_difference_in_changes_between_members_as_percent_of_their_mean_size": 15.3}, "PBEsol against r²SCAN+rVV10": {"on_each_member's_sign": {"agree": 3, "disagree": 0}, "on_each_pair's_order": {"agree": 3, "disagree": 0}, "mean_difference": -0.294, "mean_absolute_difference_as_percent_of_the_mean_size": 24.6, "mean_absolute_difference_in_changes_between_members_as_percent_of_their_mean_size": 25.7}, "LDA against r²SCAN+rVV10": {"on_each_member's_sign": {"agree": 3, "disagree": 0}, "on_each_pair's_order": {"agree": 3, "disagree": 0}, "mean_difference": -0.108, "mean_absolute_difference_as_percent_of_the_mean_size": 9.0, "mean_absolute_difference_in_changes_between_members_as_percent_of_their_mean_size": 22.9}, "one-shot HSE06 against r²SCAN+rVV10": {"on_each_member's_sign": {"agree": 3, "disagree": 0}, "on_each_pair's_order": {"agree": 3, "disagree": 0}, "mean_difference": -0.327, "mean_absolute_difference_as_percent_of_the_mean_size": 27.4, "mean_absolute_difference_in_changes_between_members_as_percent_of_their_mean_size": 36.1}}}, {"quantity": "the film's energy over the compound's usual crystal, against free HF and H2O at 0 K, in meV per cation", "methods_and_checks": ["Single points, in VASP unless another code is named, on r²SCAN+rVV10 structures that the learned potential PET-MAD searched, at 0 K with static nuclei. One-shot HSE06 is HSE06's energy and levels on r²SCAN+rVV10's orbitals, without self-consistency. It hasn't been checked against measurements. A search with twice the effort, from another seed, found a lower form, by over 0.02 J/m², in 3 of 34 films with an ending or moved ions that keep their phase. The largest gain was 0.09 J/m², or 8% of their mean surface energy. The records give the forms so found, but a film with no such start may have missed as much."], "members": [{"member": "HfO2", "note": "The bare film that its change counts from is only metastable, 0.36 J/m² over one that has left the phase, in r²SCAN+rVV10.", "r²SCAN+rVV10": 289.9, "r²SCAN": 258.5, "PBEsol": 244.7, "LDA": 269.5, "one-shot HSE06": 248.7}, {"member": "ZrO2", "note": "The bare film that its change counts from is only metastable, 0.49 J/m² over one that has left the phase, in r²SCAN+rVV10.", "r²SCAN+rVV10": 256.2, "r²SCAN": 226.5, "PBEsol": 219.3, "LDA": 243.4, "one-shot HSE06": 224.3}, {"member": "Hf0.5Zr0.5O2", "note": "The bare film that its change counts from lies on another cut of the crystal, so that change includes rearranging the film from one cut to the other. The bare film that its change counts from is only metastable, 0.46 J/m² over one that has left the phase, in r²SCAN+rVV10.", "r²SCAN+rVV10": 270.0, "r²SCAN": 239.4, "PBEsol": 229.7, "LDA": 253.9, "one-shot HSE06": 234.0}], "agreement": {"margin": 3.0, "all methods": {"on_each_member's_sign": {"agree": 3, "disagree": 0}, "on_each_pair's_order": {"agree": 3, "disagree": 0}}, "r²SCAN against r²SCAN+rVV10": {"on_each_member's_sign": {"agree": 3, "disagree": 0}, "on_each_pair's_order": {"agree": 3, "disagree": 0}, "mean_difference": -30.6, "mean_absolute_difference_as_percent_of_the_mean_size": 11.2, "mean_absolute_difference_in_changes_between_members_as_percent_of_their_mean_size": 5.0}, "PBEsol against r²SCAN+rVV10": {"on_each_member's_sign": {"agree": 3, "disagree": 0}, "on_each_pair's_order": {"agree": 3, "disagree": 0}, "mean_difference": -40.8, "mean_absolute_difference_as_percent_of_the_mean_size": 15.0, "mean_absolute_difference_in_changes_between_members_as_percent_of_their_mean_size": 24.6}, "LDA against r²SCAN+rVV10": {"on_each_member's_sign": {"agree": 3, "disagree": 0}, "on_each_pair's_order": {"agree": 3, "disagree": 0}, "mean_difference": -16.4, "mean_absolute_difference_as_percent_of_the_mean_size": 6.0, "mean_absolute_difference_in_changes_between_members_as_percent_of_their_mean_size": 22.6}, "one-shot HSE06 against r²SCAN+rVV10": {"on_each_member's_sign": {"agree": 3, "disagree": 0}, "on_each_pair's_order": {"agree": 3, "disagree": 0}, "mean_difference": -36.4, "mean_absolute_difference_as_percent_of_the_mean_size": 13.4, "mean_absolute_difference_in_changes_between_members_as_percent_of_their_mean_size": 27.6}}}, {"quantity": "the film's gap, in eV", "methods_and_checks": ["Single points, in VASP unless another code is named, on r²SCAN+rVV10 structures that the learned potential PET-MAD searched, at 0 K with static nuclei. One-shot HSE06 is HSE06's energy and levels on r²SCAN+rVV10's orbitals, without self-consistency. The crystals' ionisation energies in HSE06, one-shot or self-consistent, against 9 from photoemission on oxides and GaN: 7% off on average (our mark is 10%), and 3 are too large in size; the changes between them are 71% off (mark 50%), and 24 of 27 go the right way. This missed our marks. A search with twice the effort, from another seed, found a lower form, by over 0.02 J/m², in 3 of 34 films with an ending or moved ions that keep their phase. The largest gain was 0.09 J/m², or 8% of their mean surface energy. The records give the forms so found, but a film with no such start may have missed as much. One-shot gaps are wider than self-consistent ones by 10% in TiO2, 32% in CeO2, and within 5% of them in our other compounds that had both."], "members": [{"member": "HfO2", "note": "The bare film that its change counts from is only metastable, 0.36 J/m² over one that has left the phase, in r²SCAN+rVV10.", "r²SCAN+rVV10": 4.06, "one-shot HSE06": 5.27}, {"member": "ZrO2", "note": "The bare film that its change counts from is only metastable, 0.49 J/m² over one that has left the phase, in r²SCAN+rVV10.", "r²SCAN+rVV10": 3.81, "one-shot HSE06": 5.01}, {"member": "Hf0.5Zr0.5O2", "note": "The bare film that its change counts from lies on another cut of the crystal, so that change includes rearranging the film from one cut to the other. The bare film that its change counts from is only metastable, 0.46 J/m² over one that has left the phase, in r²SCAN+rVV10.", "r²SCAN+rVV10": 3.96, "one-shot HSE06": 5.17}], "agreement": {"margin": 0.05, "one-shot HSE06 against r²SCAN+rVV10": {"on_each_member's_sign": {"agree": 3, "disagree": 0}, "on_each_pair's_order": {"agree": 3, "disagree": 0}, "mean_difference": 1.21, "mean_absolute_difference_as_percent_of_the_mean_size": 30.6, "mean_absolute_difference_in_changes_between_members_as_percent_of_their_mean_size": 4.0}}}, {"quantity": "the crystal's ionisation energy through the film's faces, as their mean, in eV", "methods_and_checks": ["Single points, in VASP unless another code is named, on r²SCAN+rVV10 structures that the learned potential PET-MAD searched, at 0 K with static nuclei. One-shot HSE06 is HSE06's energy and levels on r²SCAN+rVV10's orbitals, without self-consistency. The crystals' ionisation energies in HSE06, one-shot or self-consistent, against 9 from photoemission on oxides and GaN: 7% off on average (our mark is 10%), and 3 are too large in size; the changes between them are 71% off (mark 50%), and 24 of 27 go the right way. This missed our marks. A search with twice the effort, from another seed, found a lower form, by over 0.02 J/m², in 3 of 34 films with an ending or moved ions that keep their phase. The largest gain was 0.09 J/m², or 8% of their mean surface energy. The records give the forms so found, but a film with no such start may have missed as much. One-shot gaps are wider than self-consistent ones by 10% in TiO2, 32% in CeO2, and within 5% of them in our other compounds that had both."], "members": [{"member": "HfO2", "note": "The bare film that its change counts from is only metastable, 0.36 J/m² over one that has left the phase, in r²SCAN+rVV10.", "r²SCAN+rVV10": 7.69, "one-shot HSE06": 8.44}, {"member": "ZrO2", "note": "The bare film that its change counts from is only metastable, 0.49 J/m² over one that has left the phase, in r²SCAN+rVV10.", "r²SCAN+rVV10": 7.5, "one-shot HSE06": 8.25}, {"member": "Hf0.5Zr0.5O2", "note": "The bare film that its change counts from lies on another cut of the crystal, so that change includes rearranging the film from one cut to the other. The bare film that its change counts from is only metastable, 0.46 J/m² over one that has left the phase, in r²SCAN+rVV10.", "r²SCAN+rVV10": 7.6, "one-shot HSE06": 8.35}], "agreement": {"margin": 0.05, "one-shot HSE06 against r²SCAN+rVV10": {"on_each_member's_sign": {"agree": 3, "disagree": 0}, "on_each_pair's_order": {"agree": 3, "disagree": 0}, "mean_difference": 0.75, "mean_absolute_difference_as_percent_of_the_mean_size": 9.9, "mean_absolute_difference_in_changes_between_members_as_percent_of_their_mean_size": 0.0}}}, {"quantity": "the energy of the change from the bare film, against free HF and H2O at 0 K, in eV for each pair of charges", "methods_and_checks": ["Single points, in VASP unless another code is named, on r²SCAN+rVV10 structures that the learned potential PET-MAD searched, at 0 K with static nuclei. One-shot HSE06 is HSE06's energy and levels on r²SCAN+rVV10's orbitals, without self-consistency. It hasn't been checked against measurements. A search with twice the effort, from another seed, found a lower form, by over 0.02 J/m², in 3 of 34 films with an ending or moved ions that keep their phase. The largest gain was 0.09 J/m², or 8% of their mean surface energy. The records give the forms so found, but a film with no such start may have missed as much."], "members": [{"member": "HfO2", "note": "The bare film that its change counts from is only metastable, 0.36 J/m² over one that has left the phase, in r²SCAN+rVV10.", "r²SCAN+rVV10": -4.865, "r²SCAN": -4.751, "PBEsol": -4.454, "LDA": -4.652, "one-shot HSE06": -4.444}, {"member": "ZrO2", "note": "The bare film that its change counts from is only metastable, 0.49 J/m² over one that has left the phase, in r²SCAN+rVV10.", "r²SCAN+rVV10": -4.853, "r²SCAN": -4.744, "PBEsol": -4.457, "LDA": -4.763, "one-shot HSE06": -4.507}, {"member": "Hf0.5Zr0.5O2", "note": "The bare film that its change counts from lies on another cut of the crystal, so that change includes rearranging the film from one cut to the other. The bare film that its change counts from is only metastable, 0.46 J/m² over one that has left the phase, in r²SCAN+rVV10.", "r²SCAN+rVV10": -5.08, "r²SCAN": -4.951, "PBEsol": -4.676, "LDA": -4.971, "one-shot HSE06": -4.637}], "agreement": {"margin": 0.03, "all methods": {"on_each_member's_sign": {"agree": 3, "disagree": 0}, "on_each_pair's_order": {"agree": 2, "disagree": 0, "too_close_to_tell": 1}}, "r²SCAN against r²SCAN+rVV10": {"on_each_member's_sign": {"agree": 3, "disagree": 0}, "on_each_pair's_order": {"agree": 2, "disagree": 0, "too_close_to_tell": 1}, "mean_difference": 0.117, "mean_absolute_difference_as_percent_of_the_mean_size": 2.4, "mean_absolute_difference_in_changes_between_members_as_percent_of_their_mean_size": 8.8}, "PBEsol against r²SCAN+rVV10": {"on_each_member's_sign": {"agree": 3, "disagree": 0}, "on_each_pair's_order": {"agree": 2, "disagree": 0, "too_close_to_tell": 1}, "mean_difference": 0.404, "mean_absolute_difference_as_percent_of_the_mean_size": 8.2, "mean_absolute_difference_in_changes_between_members_as_percent_of_their_mean_size": 6.6}, "LDA against r²SCAN+rVV10": {"on_each_member's_sign": {"agree": 3, "disagree": 0}, "on_each_pair's_order": {"agree": 2, "disagree": 0, "too_close_to_tell": 1}, "mean_difference": 0.137, "mean_absolute_difference_as_percent_of_the_mean_size": 2.8, "mean_absolute_difference_in_changes_between_members_as_percent_of_their_mean_size": 54.2}, "one-shot HSE06 against r²SCAN+rVV10": {"on_each_member's_sign": {"agree": 3, "disagree": 0}, "on_each_pair's_order": {"agree": 2, "disagree": 0, "too_close_to_tell": 1}, "mean_difference": 0.403, "mean_absolute_difference_as_percent_of_the_mean_size": 8.2, "mean_absolute_difference_in_changes_between_members_as_percent_of_their_mean_size": 42.7}}}, {"quantity": "the mean surface stress, in N/m", "methods_and_checks": ["Single points, in VASP unless another code is named, on r²SCAN+rVV10 structures that the learned potential PET-MAD searched, at 0 K with static nuclei. One-shot HSE06 is HSE06's energy and levels on r²SCAN+rVV10's orbitals, without self-consistency. It hasn't been checked against measurements. A search with twice the effort, from another seed, found a lower form, by over 0.02 J/m², in 3 of 34 films with an ending or moved ions that keep their phase. The largest gain was 0.09 J/m², or 8% of their mean surface energy. The records give the forms so found, but a film with no such start may have missed as much."], "members": [{"member": "HfO2", "note": "The bare film that its change counts from is only metastable, 0.36 J/m² over one that has left the phase, in r²SCAN+rVV10.", "r²SCAN+rVV10": 2.01}, {"member": "ZrO2", "note": "The bare film that its change counts from is only metastable, 0.49 J/m² over one that has left the phase, in r²SCAN+rVV10.", "r²SCAN+rVV10": 1.8}, {"member": "Hf0.5Zr0.5O2", "note": "The bare film that its change counts from lies on another cut of the crystal, so that change includes rearranging the film from one cut to the other. The bare film that its change counts from is only metastable, 0.46 J/m² over one that has left the phase, in r²SCAN+rVV10.", "r²SCAN+rVV10": 1.85}]}, {"quantity": "the vacuum's level beside the polarisation's negative face, over that beside its positive one, in eV", "methods_and_checks": ["Single points, in VASP unless another code is named, on r²SCAN+rVV10 structures that the learned potential PET-MAD searched, at 0 K with static nuclei. One-shot HSE06 is HSE06's energy and levels on r²SCAN+rVV10's orbitals, without self-consistency. It hasn't been checked against measurements. A search with twice the effort, from another seed, found a lower form, by over 0.02 J/m², in 3 of 34 films with an ending or moved ions that keep their phase. The largest gain was 0.09 J/m², or 8% of their mean surface energy. The records give the forms so found, but a film with no such start may have missed as much."], "members": [{"member": "HfO2", "note": "The bare film that its change counts from is only metastable, 0.36 J/m² over one that has left the phase, in r²SCAN+rVV10.", "r²SCAN+rVV10": -2.26, "r²SCAN": -2.27, "PBEsol": -2.1, "LDA": -2.04}, {"member": "ZrO2", "note": "The bare film that its change counts from is only metastable, 0.49 J/m² over one that has left the phase, in r²SCAN+rVV10.", "r²SCAN+rVV10": -2.08, "r²SCAN": -2.09, "PBEsol": -1.92, "LDA": -1.91}, {"member": "Hf0.5Zr0.5O2", "note": "The bare film that its change counts from lies on another cut of the crystal, so that change includes rearranging the film from one cut to the other. The bare film that its change counts from is only metastable, 0.46 J/m² over one that has left the phase, in r²SCAN+rVV10.", "r²SCAN+rVV10": -2.18, "r²SCAN": -2.2, "PBEsol": -2.02, "LDA": -2.0}], "agreement": {"margin": 0.05, "all methods": {"on_each_member's_sign": {"agree": 3, "disagree": 0}, "on_each_pair's_order": {"agree": 2, "disagree": 0, "too_close_to_tell": 1}}, "r²SCAN against r²SCAN+rVV10": {"on_each_member's_sign": {"agree": 3, "disagree": 0}, "on_each_pair's_order": {"agree": 3, "disagree": 0}, "mean_difference": -0.0133, "mean_absolute_difference_as_percent_of_the_mean_size": 0.6, "mean_absolute_difference_in_changes_between_members_as_percent_of_their_mean_size": 5.6}, "PBEsol against r²SCAN+rVV10": {"on_each_member's_sign": {"agree": 3, "disagree": 0}, "on_each_pair's_order": {"agree": 3, "disagree": 0}, "mean_difference": 0.16, "mean_absolute_difference_as_percent_of_the_mean_size": 7.4, "mean_absolute_difference_in_changes_between_members_as_percent_of_their_mean_size": 0.0}, "LDA against r²SCAN+rVV10": {"on_each_member's_sign": {"agree": 3, "disagree": 0}, "on_each_pair's_order": {"agree": 2, "disagree": 0, "too_close_to_tell": 1}, "mean_difference": 0.19, "mean_absolute_difference_as_percent_of_the_mean_size": 8.7, "mean_absolute_difference_in_changes_between_members_as_percent_of_their_mean_size": 27.8}}}, {"quantity": "the polar shift in the film's middle, as a percentage of the crystal's", "methods_and_checks": ["Single points, in VASP unless another code is named, on r²SCAN+rVV10 structures that the learned potential PET-MAD searched, at 0 K with static nuclei. One-shot HSE06 is HSE06's energy and levels on r²SCAN+rVV10's orbitals, without self-consistency. It hasn't been checked against measurements. A search with twice the effort, from another seed, found a lower form, by over 0.02 J/m², in 3 of 34 films with an ending or moved ions that keep their phase. The largest gain was 0.09 J/m², or 8% of their mean surface energy. The records give the forms so found, but a film with no such start may have missed as much."], "members": [{"member": "HfO2", "note": "The bare film that its change counts from is only metastable, 0.36 J/m² over one that has left the phase, in r²SCAN+rVV10.", "r²SCAN+rVV10": 103.0}, {"member": "ZrO2", "note": "The bare film that its change counts from is only metastable, 0.49 J/m² over one that has left the phase, in r²SCAN+rVV10.", "r²SCAN+rVV10": 103.0}, {"member": "Hf0.5Zr0.5O2", "note": "The bare film that its change counts from lies on another cut of the crystal, so that change includes rearranging the film from one cut to the other. The bare film that its change counts from is only metastable, 0.46 J/m² over one that has left the phase, in r²SCAN+rVV10.", "r²SCAN+rVV10": 103.0}]}]}